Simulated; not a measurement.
{"formula": "Ba8ZnGe2", "space_group": "C2/m", "property": "magnetic ground state among collinear orders", "method": {"name": "r²SCAN", "program": "dft", "known_error": "On metals with no moment on V to Ni or in an f shell in our tests, it told rightly whether a magnet has a net moment or is an antiferromagnet in 4 of 7, gave moments to 7 of 18 that have no magnetic order, and made weak magnets' moments several times too large. Its competing phases and elements may have used any of our builds. Put on one zero, their energies agreed within 0.13 meV per atom in nine of ten, but about one magnetic run in fifty ended in another state."}, "notes": ["The moments are spins alone, and a site's is that within a sphere whose radius is about 0.4 of its atom's shortest bond.", "A label such as Ba1 counts that element's sites, in the structure's order.", "r²SCAN can give a metal moments that are too large, or that the real one lacks, and can choose the wrong order."], "caution": "Some of these results are doubtful; see the notes after them.", "structure": {"cell": {"a": 21.301, "b": 5.693, "c": 8.003, "beta": 101.94}, "sites": [["Ba", "4i", 0.0914, 0, 0.4391], ["Ba", "4i", 0.1659, 0, 0.9602], ["Ba", "4i", 0.2899, 0, 0.6745], ["Ba", "4i", 0.4596, 0, 0.2006], ["Zn", "2a", 0, 0, 0], ["Ge", "4i", 0.303, 0, 0.2714]], "relaxed_in": "r²SCAN", "starting_structure": "a calculated one from the Alexandria database"}, "values": {"magnetic_order": "antiferromagnetic", "kind_of_order_is_decided_in_this_method": true, "net_moment_μB_per_formula_unit": 0.0, "site_moments_μB": {"Ba1": [0.19, -0.19], "Ba3": [0.04, -0.04], "Ba4": [0.07, -0.07], "Zn": [0.25, -0.25]}, "list_of_orders": [{"order": "the ground state's order (spins opposed in all of the Ba1–Zn pairs at 3.65 Å, none of the Ba1–Ba1 pairs at 5.69 Å and all at 7.24 Å)", "energy_meV_per_magnetic_atom": -8.7}, {"order": "parallel spins", "energy_meV_per_magnetic_atom": 0}, {"order": "spins opposed in all of the Ba1–Ba1 pairs at 5.69 Å and half at 7.24 Å (no moment on Zn)", "energy_meV_per_magnetic_atom": 39}]}, "ground_state": {"method": "r²SCAN", "program": "dft", "energy_above_hull_meV_per_atom": 57}, "notes_on_the_results": {"notes": ["By their coarse meshes of k-points, the list's energies can be several meV off.", "Spins are parallel out to 9.82 Å, and opposed in all of the Zn–Zn pairs at 11.02 Å and in none at 11.39 Å. The spins form alternating (100) layers, 10.4 Å apart.", "This is the lowest state found from seven collinear starts. The list's distances and energies, per Zn, are from rougher runs with fewer k-points, on the structure relaxed from parallel spins. With the two compared states relaxed and with the full k-points, this state lies 8.9 meV per Zn below parallel spins. The list leaves out further states, from +86 up."]}}